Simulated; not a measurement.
{"formula": "ScFe2Al10", "space_group": "Cmcm", "property": "plasma frequency and Fermi velocity", "method": {"name": "r²SCAN", "program": "The DFT code and BoltzTraP2 26.3.1", "known_error": "In our tests on 28 metals, its plasma frequencies missed the measured ones by 13% in the median and were mostly too high, most of all in the magnets Fe and FeSn, at 1.7 and 2.6 times the measured."}, "notes": ["BoltzTraP2 interpolated the bands from 666 irreducible k-points. The sums over the Fermi surface are at 300 K, without spin–orbit coupling. The plasma frequency is Drude's, unscreened. All electrons are taken to have one mean free path λ, which isn't calculated. Correlations that make electrons heavier are left out.", "The remaining notes are on the crystal's structure and ground state.", "r²SCAN puts the magnetic metals Cr, Fe and Co too low in energy beside many of their compounds, so one that has been made can seem unstable, most of all where that element is among its competing phases."], "structure": {"cell": {"a": 8.812, "b": 10.002, "c": 8.792}, "sites": [["Sc", "4c", 0, 0.1306, 0.25], ["Fe", "8d", 0.25, 0.25, 0], ["Al", "8e", 0.2272, 0, 0], ["Al", "8f", 0, 0.1538, 0.5957], ["Al", "8f", 0, 0.3729, 0.0483], ["Al", "8g", 0.1524, 0.6294, 0.25], ["Al", "8g", 0.2236, 0.3585, 0.25]], "relaxed_in": "r²SCAN", "starting_structure": "a calculated one from the Alexandria database"}, "values": {"plasma_frequency_eV": 2.01, "rms_fermi_velocity_1e5_m_per_s": 2.72, "resistivity_times_mean_free_path_1e-16_ohm_m2": 36.1, "lowest_plasma_frequency_eV": 1.69, "highest_plasma_frequency_eV": 2.21, "resistivity_times_mean_free_path_along_best_axis_1e-16_ohm_m2": 29.9, "resistivity_times_mean_free_path_along_worst_axis_1e-16_ohm_m2": 51.7}, "ground_state": {"method": "r²SCAN", "program": "dft", "energy_above_hull_meV_per_atom": 20, "magnetic_order": "none"}, "notes_on_the_results": {"notes": ["The plasma frequency is 2.21 eV along b, 2.10 along c and 1.69 along a, with a root mean square of 2.01. On their own k-mesh, these sums have 0.31 states per eV and atom at the Fermi level.", "The resistivity times λ is 29.9 × 10⁻¹⁶ Ω m² along b, 32.8 along c and 51.7 along a, with a harmonic mean of 36.1."]}, "run_times": {"this_property": ["r²SCAN single point with band energies, 7 runs (26 atoms, 128 k-points): from 13 s (bands at 42 k-points) to 50 s (bands at 666 k-points) on 16 vCPUs (AMD EPYC), summing to 3.3 min.", "BoltzTraP2, band interpolation and Boltzmann transport, 4 runs (26 atoms, 8 bands): from 2 s (42 irreducible k-points) to 5 s (666 irreducible k-points) on 4 vCPUs (AMD EPYC), summing to 11 s.", "Together these used 53 vCPU-minutes."]}}